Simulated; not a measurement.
{"formula": "Ag3PTe4", "space_group": "Pmn2_1", "property": "orbital make-up of the electronic states", "method": {"name": "r²SCAN+rVV10, with Löwdin's projections of the states", "program": "our DFT code", "known_error": "In our tests on 61 crystals, our DFT code and VASP agreed within 0.05 eV on a centre and 1 point on a share nine times in ten, but another choice of orbitals often changes a share by 10 to 60% of itself, and typically moves a centre by 0.1 eV, or by 0.3 for an early metal's d and 0.7 for a metal's p."}, "notes": ["Our DFT code projects the states on free atoms' orbitals, made orthogonal by Löwdin's method, and our own script averages over energy, so counts and shares are approximate.", "A shell's centre is the mean energy of the middle 80% of its filled states, over all its element's atoms, and its marks are the means around their 10% and 90% points. Its count includes its share of the bonds, so a formally empty shell has one too.", "Energies are from the valence-band top, and states are counted down to −12 eV, or −17 for P 3p, Te 5s and Te 5p. A shell may have gaps between its marks, so its centre is a mean and needn't be a level. Weight in a distant band can pull a mark far out, and the centre too.", "The shares of the highest filled and the lowest empty state are means over any states that are degenerate with them. Those within 0.3 eV can differ, since a flatter band nearby can outweigh that state.", "The rest of the states lies in shells that aren't named, such as most elements' outer s, or in no orbital, as between the atoms. Most metals' empty p shells aren't projected on, so their neighbours' counts and shares take in part of that weight.", "These states are calculated without spin–orbit coupling, which would split Te 5p, and could mix or swap the make-up of the band edges.", "The remaining notes are on the crystal's structure and ground state.", "The ground state's two gaps alone don't show whether spin–orbit coupling has inverted the bands.", "r²SCAN+rVV10 puts Cu's and Ag's filled d levels too high, so such a compound's gap is typically 0.6 to 1.1 eV too narrow, and can close.", "With spin–orbit coupling a gap in r²SCAN+rVV10 is usually too narrow, unless the bands are inverted, so it needn't be nearer the real one than the gap without."], "structure": {"cell": {"a": 8.651, "b": 7.583, "c": 7.243}, "sites": [["Ag", "2a", 0, 0.1494, 0], ["Ag", "4b", 0.2335, 0.3052, 0.4507], ["P", "2a", 0, 0.819, 0.4723], ["Te", "2a", 0, 0.1173, 0.6102], ["Te", "2a", 0, 0.8065, 0.1286], ["Te", "4b", 0.2344, 0.6547, 0.5783]], "relaxed_in": "r²SCAN+rVV10", "starting_structure": "a calculated one from the Open Quantum Materials Database"}, "values": {"filled_shells": {"Ag 4d": {"electrons_per_atom": 9.9, "centre_eV": -4.3, "lower_mark_eV": -5.1, "upper_mark_eV": -2.8}, "P 3p": {"electrons_per_atom": 3.2, "centre_eV": -5.8, "lower_mark_eV": -11.8, "upper_mark_eV": -2.8}, "Te 5s": {"electrons_per_atom": 1.8, "centre_eV": -11.47, "lower_mark_eV": -13.2, "upper_mark_eV": -6.5}, "Te 5p": {"electrons_per_atom": 4.4, "centre_eV": -3.03, "lower_mark_eV": -5.8, "upper_mark_eV": -0.8}}, "shares_within_0.3_eV_of_the_valence_band_top_percent": {"Te 5p": 78, "Ag 4d": 17, "P 3p": 1, "the rest": 4}, "shares_within_0.3_eV_of_the_conduction_band_bottom_percent": {"Te 5p": 63, "Ag 4d": 5, "Te 5s": 2, "P 3p": 2, "the rest": 27}, "shares_of_the_highest_filled_state_percent": {"Te 5p": 80, "Ag 4d": 17, "the rest": 3}, "shares_of_the_lowest_empty_state_percent": {"Te 5p": 44, "Te 5s": 14, "Ag 4d": 2, "P 3p": 1, "the rest": 39}}, "ground_state": {"method": "r²SCAN+rVV10", "program": "our DFT code", "energy_above_hull_meV_per_atom": 83, "magnetic_order": "none"}, "run_times": {"this_property": ["Our DFT code, r²SCAN+rVV10 single point with density of states (16 atoms, 4×4×4 k-mesh, 448-point k-mesh for the density of states): 1.8 min on 16 vCPUs (AMD EPYC)."]}}